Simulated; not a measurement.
{"formula": "GaVF4", "space_group": "C2/c", "property": "band gap", "method": {"name": "HSE06, without phonons or spin–orbit coupling", "program": "dft", "known_error": "In our tests on 44 magnetic insulators of 3d metals, HSE06 missed the measured gap, mostly an edge of absorption, by 0.7 eV on average, and was usually too wide."}, "notes": ["The least direct gap is taken within one spin.", "HSE06's band edges were sought on its k-mesh, at points where the ground state's bands lie at or near their edges, and where its own levels pointed to a narrower gap. So a place that symmetry doesn't fix is usually taken from those bands, and is only rough.", "Excitations within a partly filled d shell can absorb light far below this gap.", "Coordinates of k are in the reciprocal axes of the conventional cell.", "The remaining notes are on the crystal's structure and ground state.", "r²SCAN+U can choose the wrong magnetic order, or give one to a crystal that really has none."], "caution": "The crystal's structure or ground state is in some doubt; see the notes after the results.", "structure": {"cell": {"a": 12.701, "b": 4.925, "c": 5.533, "beta": 106.62}, "sites": [["Ga", "4e", 0, 0.2427, 0.25], ["V", "4c", 0.25, 0.25, 0], ["F", "8f", 0.1053, 0.0995, 0.938], ["F", "8f", 0.206, 0.4458, 0.6677]], "relaxed_in": "r²SCAN+U (U = 1 eV on V)", "starting_structure": "a calculated one from the Alexandria database"}, "values": {"band_gap_eV": 2.55, "gap_type": "indirect, but nearly direct", "valence_top_at": "Γ", "conduction_bottom_at": "near k = (0, 0.33, 0)", "least_direct_gap_eV": 2.56, "least_direct_gap_at": "Γ", "sizes_of_the_largest_moments_within_atomic_spheres_μB": {"V": 1.55}}, "ground_state": {"method": "r²SCAN+U", "program": "dft", "energy_above_hull_meV_per_atom": 111, "band_gap_eV": 1.56, "magnetic_order": "ferromagnetic", "kind_of_order_is_decided_in_this_method": false}, "notes_on_the_results": {"notes": ["Both edges belong to the majority spin.", "The remaining notes are on the crystal's structure and ground state.", "The magnetic order is undecided, since the lowest states are too close to rank with confidence.", "The gap depends on the order: in r²SCAN+U and on the same k-points, another state, with opposed spins and no net moment, has a gap that is 0.07 eV wider."]}, "run_times": {"this_property": ["HSE06 single point with band energies (12 atoms, 48 k-points, bands at 5 k-points, spin-polarised): 68 s on 16 vCPUs (AMD EPYC)."]}}